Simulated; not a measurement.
{"material": "Ia-3 AgSbF₆(110) on R-3m Ba₃V₂O₈(01-12)", "family": "junctions of semiconductors and insulators", "design": {"substrate": "Ba3V2O8", "film": "AgSbF6", "fit": 1}, "method": "One abrupt interface between two stoichiometric slabs in vacuum, at 0 K, with the film strained to the substrate. Indices are on the axes of each space group's standard setting. Each crystal was relaxed beforehand in r²SCAN+rVV10 in VASP. The learned potential PET-MAD ranked its faces and endings, and with D3 chose the arrangement, and but for magnetic metals and some other magnets set the film's thinning and inner displacements and each slab's far face, which DFT holds as they are. r²SCAN+rVV10 in our DFT code (PAW, 480 eV, dipole correction) relaxed up to 6 Å on each side of the interface, and the same atoms of each slab alone, for up to three pairs of endings. The values are those of the pair with the highest work of separation less the cost of its two cuts, which is the potential's less what the bare slabs gain in DFT. Band edges are those of the unstrained bulk crystals in HSE06, plus any spin–orbit shift from r²SCAN in VASP, lined up by the atoms' potentials in each slab's middle, and followed to the interface along any field there.", "check_against_measurements": {"summary": "The valence offsets were compared with published measurements on 103 pairs, whatever face was measured, and the conduction offsets on 40, many of them derived from measured gaps. They were 0.91 and 0.93 eV off (root mean square). Half of the valence offsets were within 0.38 eV, but 19 missed by over 1 eV, and the worst by 3.9 eV. Sorted afterwards, those with a face that is said to be made neutral by a partly filled plane, or with a warning of a field, did no better than predicting no change, and those with a gap of over 6 eV were about 1.2 eV off. The work and the dipole are unchecked. About a fifth of the library was added after this comparison: most of its magnets, ordered alloys and semimetals, every crystal of over 24 atoms, and those with Pr, Nd or a noble gas.", "properties": {"valence offset": {"bar": "missed, with a mean error in a change of 0.92 eV, against a bar of 0.35 and 1.76 for predicting no change", "least_change_taken_as_resolved": "0.95 eV"}, "conduction offset": {"bar": "missed, with a mean error in a change of 0.70 eV, against a bar of 0.35 and 1.42 for predicting no change", "least_change_taken_as_resolved": "0.95 eV"}}}, "known_limit": "Our DFT code often warns that a k-mesh, which is shifted off Γ, lacks the crystal's symmetry. For 107 bulk crystals with that warning, the HSE06 gaps were within 0.1 eV of VASP's. Its effect on the slabs is untested.", "warnings": ["Only those faces of AgSbF₆ that have small cells were tried, so it may have one of lower energy.", "Nothing tests how far the two crystals would react in time, or whether this interface could be grown. Other faces, endings or oxygen contents can give very different values."], "caution": "Some of these results are doubtful; see the notes after them.", "substrate": {"formula": "Ba3V2O8", "space_group": "R-3m", "lattice_lengths_A": [5.751, 5.751, 21.286], "face": "(01-12)", "cells_in_the_ending": 1, "outer_planes_before_relaxing": "BaO, O at 0.5 Å, V at 1.2 Å, BaO₄ at 2.1 Å", "on_the_relaxed_bare_face": "each element's outermost atom lies at a depth of 0.0 Å for O, 0.6 Å for Ba and 1.3 Å for V", "hse06_gap_eV": 5.34, "r2scan_rvv10_gap_without_spin_orbit_coupling_eV": 4.16, "spin_orbit_coupling_included": true, "bare_ionisation_energy_eV": 6.83, "bare_electron_affinity_eV": 1.49}, "film": {"formula": "AgSbF6", "space_group": "Ia-3", "lattice_lengths_A": [9.587, 9.587, 9.587], "face": "(110)", "cells_in_the_ending": 1, "outer_planes_before_relaxing": "F, F₂ at 0.5 Å, F₂ at 1.3 Å, Ag₂Sb₂F at 1.7 Å (the cut goes through a plane of F₃, and leaves it partly filled, with F)", "on_the_relaxed_bare_face": "each element's outermost atom lies at a depth of 0.0 Å for F, 1.8 Å for Sb and 2.0 Å for Ag", "note": "The lattice lengths are the unstrained crystal's, and the bare levels the strained film's.", "hse06_gap_eV": 3.34, "r2scan_rvv10_gap_without_spin_orbit_coupling_eV": 2.0, "spin_orbit_coupling_included": true, "bare_ionisation_energy_eV": 9.06, "bare_electron_affinity_eV": 5.72}, "fit": "2 cells of AgSbF₆(110) on 3 of Ba₃V₂O₈(01-12), with [001] along [20-2-1], in 135.1 Å² and 348 atoms; the film is strained by +3.9% and +0.1% in the plane and −1.4% along its normal", "values": {"valence_offset_eV": -0.65, "conduction_offset_eV": -2.66, "work_of_separation_J_per_m2": 0.64, "shortest_distance_across_A": 2.12, "interface_dipole_eV": 1.57, "alignment": "staggered (type II), with the lower conduction edge in AgSbF₆ and the higher valence edge in Ba₃V₂O₈"}, "standard_errors": {}, "definitions": {"valence_offset_eV": "The film's valence edge less the substrate's.", "conduction_offset_eV": "The film's conduction edge less the substrate's.", "work_of_separation_J_per_m2": "The energy to part the interface into two relaxed slabs, with the film still strained.", "shortest_distance_across_A": "The shortest distance between an atom of the substrate and one of the film.", "interface_dipole_eV": "How far joining raises the film's levels against the substrate's, from where a common vacuum level puts them."}, "search": ["the learned potential PET-MAD, with D3's dispersion, relaxed 32 placings, and has a work of separation of 0.64 J/m² for this one", "Ba₃V₂O₈ ends, before relaxing and in one cell of its face, in BaO, O at 0.5 Å, V at 1.2 Å, BaO₄ at 2.1 Å", "AgSbF₆ ends, before relaxing and in one cell of its face, in F, F₂ at 0.5 Å, F₂ at 1.3 Å, Ag₂Sb₂F at 1.7 Å (the cut goes through a plane of F₃, and leaves it partly filled, with F)"], "other_endings": [], "bonding": "shortest distance across 2.12 Å (Ag–O, the film's atom first); contacts within 1.17 times their covalent radii and 0.7 Å of both atoms' shortest: Ag–O 3.0 per nm² at 2.12–2.24 Å, F–Ba 8.9 per nm² at 2.73–3.07 Å", "structure": {"cell_A": [[5.751, 7.834, 0.0], [-11.502, 7.834, 0.0], [0.0, 0.0, 53.76]], "symbols": "O Ba O V O O Ba O O V O Ba O O Ba O V O O Ba O O V O Ba O O Ba O V O O Ba O O V O Ba O O Ba O V O O Ba O O V O Ba O O Ba O V O O Ba O O V O Ba O O Ba O V O O Ba O O V O Ba O O Ba O V O O Ba O O V O Ba O O Ba O V O O Ba O O V O Ba O O Ba O V O O Ba O O V O Ba O O Ba O V O O Ba O O V O Ba O O Ba O V O O Ba O O V O Ba O O Ba O V O O Ba O O V O Ba O F F F F F F Ag Ag Sb Sb F F F F F F F F F F F F Ag Ag Sb Sb F F F F F F F F F F F F Ag Ag Sb Sb F F F F F F F F F F F F Ag Ag Sb Sb F F F F F F F F F F F F Ag Ag Sb Sb F F F F F F F F F F F F Ag Ag Sb Sb F F F F F F F F F F F F Ag Ag Sb Sb F F F F F F F F F F F F Ag Ag Sb Sb F F F F F F F F F F F F Ag Ag Sb Sb F F F F F F F F F F F F Ag Ag Sb Sb F F F F F F F F F F F F Ag Ag Sb Sb F F F F F F F F F F F F Ag Ag Sb Sb F F F F F F", "substrate_atoms": 156, "positions_from_the_learned_potential_A": [[-5.76, 14.02, 7.32], [-2.88, 13.32, 7.89], [-5.78, 8.87, 8.13], [-5.76, 15.11, 8.61], [-4.29, 11.68, 9.42], [-1.46, 11.69, 9.42], [-2.87, 9.37, 9.65], [-7.2, 7.01, 9.58], [-10.05, 7.02, 9.56], [-5.75, 11.47, 10.3], [0.0, 9.95, 11.05], [-2.87, 13.22, 11.4], [-5.75, 12.66, 11.54], [-2.88, 8.11, 11.97], [-5.75, 15.39, 12.13], [-2.87, 10.85, 12.47], [-2.88, 9.32, 13.2], [-7.23, 5.93, 13.89], [-4.27, 13.76, 13.89], [-5.75, 11.45, 14.03], [-4.27, 9.13, 14.18], [-1.48, 9.13, 14.18], [-2.88, 13.58, 14.87], [-2.88, 12.03, 15.59], [-5.75, 7.49, 15.88], [-8.63, 6.95, 16.09], [-5.75, 10.21, 16.49], [-2.88, 9.67, 16.7], [-5.75, 12.97, 16.99], [-5.75, 11.43, 17.71], [-4.35, 8.04, 18.4], [-1.4, 8.04, 18.4], [-2.88, 13.56, 18.54], [-1.4, 11.24, 18.69], [-4.35, 11.24, 18.69], [-5.75, 7.85, 19.38], [-5.73, 6.31, 20.07], [-2.89, 9.59, 20.43], [-5.74, 9.06, 20.6], [-3.0, 12.36, 20.99], [-5.74, 11.8, 21.2], [-8.5, 7.23, 21.42], [-2.91, 13.57, 22.21], [-1.53, 10.17, 22.63], [-4.27, 9.91, 23.17], [-5.91, 7.78, 22.96], [-4.39, 13.48, 23.09], [-7.21, 5.47, 23.07], [-2.68, 9.95, 23.87], [-2.08, 8.55, 24.7], [-5.79, 4.11, 24.87], [-2.64, 11.3, 24.84], [-0.01, 6.18, 7.32], [2.87, 5.49, 7.89], [-0.03, 1.03, 8.13], [-0.01, 7.28, 8.61], [1.46, 3.85, 9.42], [-7.21, 11.69, 9.42], [-8.62, 9.37, 9.65], [4.3, 7.01, 9.58], [1.45, 7.02, 9.56], [0.0, 3.64, 10.3], [-5.75, 9.95, 11.05], [2.88, 5.39, 11.4], [-0.0, 4.82, 11.54], [-8.63, 8.11, 11.97], [0.0, 7.56, 12.13], [-8.62, 10.85, 12.47], [-8.63, 9.32, 13.2], [4.27, 5.93, 13.89], [1.48, 5.93, 13.89], [0.0, 3.61, 14.03], [-10.03, 9.13, 14.18], [-7.23, 9.13, 14.18], [2.88, 5.74, 14.87], [2.88, 4.2, 15.59], [-5.75, 15.33, 15.88], [2.88, 6.95, 16.09], [0.0, 2.38, 16.49], [-8.63, 9.67, 16.7], [0.0, 5.14, 16.99], [-0.0, 3.59, 17.71], [-10.1, 8.04, 18.4], [-7.15, 8.04, 18.4], [2.88, 5.72, 18.54], [-7.15, 11.24, 18.69], [1.4, 3.41, 18.69], [-0.0, 0.02, 19.38], [-5.75, 14.12, 19.99], [-8.63, 9.62, 20.48], [-0.01, 1.18, 20.67], [2.92, 4.47, 20.96], [-0.05, 3.97, 21.24], [2.98, 7.19, 21.43], [2.89, 5.66, 22.2], [-7.22, 10.21, 22.9], [1.49, 2.22, 23.42], [5.45, 7.88, 23.11], [1.4, 5.43, 22.99], [-7.2, 13.29, 23.15], [-8.41, 9.87, 24.12], [-8.12, 8.3, 24.54], [-5.57, 11.76, 24.75], [-8.05, 10.94, 25.44], [-5.76, 6.18, 7.32], [-2.88, 5.49, 7.89], [-0.03, 8.87, 8.13], [-5.76, 7.28, 8.61], [-4.29, 3.85, 9.42], [-1.46, 3.85, 9.42], [2.88, 9.37, 9.65], [-1.45, 7.01, 9.58], [-4.3, 7.02, 9.56], [0.0, 11.47, 10.3], [0.0, 2.11, 11.05], [-2.87, 5.39, 11.4], [-5.75, 4.82, 11.54], [2.87, 8.11, 11.97], [-5.75, 7.56, 12.13], [-2.87, 3.01, 12.47], [2.88, 9.32, 13.2], [-1.48, 5.93, 13.89], [-4.27, 5.93, 13.89], [-0.0, 11.45, 14.03], [1.48, 9.13, 14.18], [-1.48, 1.3, 14.18], [-2.88, 5.74, 14.87], [-2.88, 4.2, 15.59], [-0.0, 7.49, 15.88], [-2.88, 6.95, 16.09], [0.0, 10.21, 16.49], [2.88, 9.67, 16.7], [-5.75, 5.14, 16.99], [0.0, 11.43, 17.71], [1.4, 8.04, 18.4], [4.35, 8.04, 18.4], [-2.88, 5.72, 18.54], [-1.4, 3.41, 18.69], [-4.35, 3.41, 18.69], [0.0, 7.85, 19.38], [0.0, 6.29, 20.04], [2.83, 9.62, 20.47], [0.06, 9.03, 20.61], [-2.84, 4.54, 21.02], [-5.75, 3.98, 21.21], [-2.81, 7.26, 21.56], [-2.86, 5.72, 22.28], [-1.56, 2.47, 23.16], [1.34, 10.3, 22.97], [0.02, 7.83, 23.08], [-4.34, 5.55, 23.13], [-1.44, 5.5, 23.21], [-3.06, 2.12, 24.0], [2.62, 8.3, 24.21], [0.06, 3.93, 24.83], [-3.35, 3.01, 25.47], [-8.79, 9.34, 46.44], [-2.19, 5.7, 46.05], [-4.56, 4.35, 45.64], [-8.35, 7.11, 44.94], [-10.75, 8.5, 44.78], [-4.35, 6.77, 44.73], [3.98, 9.03, 44.09], [1.82, 5.21, 44.4], [-3.24, 5.2, 44.58], [-8.9, 8.91, 44.63], [-2.23, 3.6, 44.36], [-7.06, 9.39, 44.37], [2.1, 2.88, 44.18], [-2.09, 6.09, 43.36], [-4.34, 4.72, 43.07], [2.23, 7.04, 42.89], [-8.98, 8.52, 42.75], [-0.25, 2.23, 42.56], [0.43, 4.84, 42.33], [4.57, 7.42, 41.7], [2.63, 9.23, 41.47], [-1.9, 4.0, 41.35], [-10.09, 7.1, 41.2], [-4.33, 3.53, 40.99], [-0.09, 3.45, 41.12], [2.77, 7.37, 41.1], [1.73, 2.94, 40.91], [2.89, 5.5, 40.76], [0.96, 7.3, 40.53], [-0.65, 2.07, 39.93], [0.04, 4.69, 39.67], [-2.85, 6.06, 39.56], [3.3, 7.7, 39.31], [-7.6, 9.89, 39.2], [-9.85, 8.37, 38.96], [-2.45, 3.7, 38.38], [-4.79, 4.95, 38.11], [1.65, 3.03, 38.01], [1.33, 5.43, 37.78], [-1.55, 1.5, 37.77], [-8.73, 9.34, 37.77], [-2.98, 5.42, 37.77], [-7.61, 7.82, 37.53], [-1.16, 5.89, 37.43], [-3.51, 7.14, 37.16], [-7.61, 10.31, 36.58], [-9.85, 8.78, 36.33], [-0.64, 3.13, 36.23], [-3.1, 4.78, 35.97], [2.63, 6.14, 35.88], [3.3, 8.76, 35.62], [1.7, 3.53, 35.01], [-0.25, 5.32, 34.76], [-7.67, 7.91, 34.67], [-4.42, 3.47, 34.43], [-10.17, 7.37, 34.43], [2.77, 7.37, 34.43], [-0.11, 3.46, 34.43], [-4.05, 6.84, 34.2], [0.04, 1.59, 34.1], [-1.91, 3.38, 33.84], [2.23, 5.99, 33.24], [2.91, 8.61, 32.99], [-8.6, 9.98, 32.88], [0.43, 3.78, 32.63], [-1.85, 5.98, 32.52], [-4.1, 4.45, 32.27], [-8.04, 7.68, 31.46], [-10.38, 8.81, 31.43], [-4.11, 6.89, 31.2], [-1.28, 1.62, 31.46], [1.12, 5.46, 31.07], [-2.95, 5.39, 31.07], [-8.63, 9.44, 31.06], [-1.8, 3.86, 30.87], [-6.84, 9.92, 30.7], [2.26, 3.32, 30.48], [-1.8, 6.29, 29.89], [-3.92, 4.67, 29.57], [1.88, 6.77, 29.13], [-8.74, 8.98, 29.2], [-5.73, 15.36, 27.77], [0.05, 1.97, 29.37], [3.22, 6.67, 26.74], [1.17, 8.54, 27.04], [3.54, 8.97, 28.26], [-9.1, 7.0, 27.92], [-7.93, 10.98, 27.65], [-0.48, 1.5, 27.62], [1.43, 6.67, 27.28], [1.25, 1.95, 26.99], [1.5, 4.76, 27.34], [-0.42, 6.47, 27.72], [-0.85, 1.18, 25.77], [-1.01, 3.31, 27.31], [0.77, 6.47, 25.48], [-0.16, 9.34, 46.44], [-5.07, 13.53, 46.05], [-7.44, 12.18, 45.64], [0.28, 7.11, 44.94], [-2.12, 8.5, 44.78], [4.28, 6.77, 44.73], [-4.64, 9.03, 44.09], [-6.81, 5.21, 44.4], [-6.11, 13.04, 44.58], [-0.27, 8.91, 44.63], [-5.11, 11.43, 44.36], [1.56, 9.39, 44.37], [-0.77, 10.71, 44.18], [-4.96, 13.93, 43.36], [-7.21, 12.55, 43.07], [-6.4, 7.04, 42.89], [-0.35, 8.52, 42.75], [-3.12, 10.06, 42.56], [-2.45, 12.67, 42.33], [-4.05, 7.42, 41.7], [-5.99, 9.23, 41.47], [-4.77, 11.83, 41.35], [-1.46, 7.1, 41.2], [-7.21, 11.37, 40.99], [-2.96, 11.29, 41.12], [-5.86, 7.37, 41.1], [-1.15, 10.78, 40.91], [-5.73, 5.5, 40.76], [-7.67, 7.3, 40.53], [-3.52, 9.91, 39.93], [-2.84, 12.52, 39.67], [-5.73, 13.9, 39.56], [-5.33, 7.7, 39.31], [1.02, 9.89, 39.2], [-1.23, 8.37, 38.96], [-5.33, 11.53, 38.38], [-7.67, 12.79, 38.11], [-1.23, 10.86, 38.01], [-7.3, 5.43, 37.78], [-4.42, 9.33, 37.77], [-0.1, 9.34, 37.77], [-5.85, 13.25, 37.77], [1.02, 7.82, 37.53], [-4.04, 13.73, 37.43], [5.12, 7.14, 37.16], [1.02, 10.31, 36.58], [-1.23, 8.78, 36.33], [-3.51, 10.97, 36.23], [-5.98, 12.61, 35.97], [-6.0, 6.14, 35.88], [-5.32, 8.76, 35.62], [-1.17, 11.36, 35.01], [-3.12, 13.16, 34.76], [0.95, 7.91, 34.67], [-7.3, 11.31, 34.43], [-1.55, 7.37, 34.43], [-5.86, 7.37, 34.43], [-2.98, 11.29, 34.43], [4.58, 6.84, 34.2], [-2.83, 9.42, 34.1], [-4.79, 11.22, 33.84], [-6.4, 5.99, 33.24], [-5.71, 8.61, 32.99], [0.02, 9.98, 32.88], [-2.45, 11.61, 32.63], [-4.73, 13.81, 32.52], [-6.98, 12.28, 32.27], [0.45, 7.65, 31.63], [-1.9, 8.87, 31.46], [4.55, 7.01, 31.33], [-4.21, 9.46, 31.42], [-7.29, 5.42, 31.11], [-5.88, 13.28, 31.08], [-0.11, 9.39, 31.06], [-4.76, 11.75, 30.89], [1.71, 9.82, 30.67], [-0.65, 11.13, 30.49], [-4.72, 14.21, 29.89], [-7.03, 12.79, 29.66], [-6.3, 6.6, 29.16], [-0.32, 8.8, 29.27], [-3.2, 9.89, 29.19], [-2.76, 12.56, 29.05], [-3.94, 7.51, 28.15], [-6.41, 8.72, 27.51], [-5.28, 11.41, 28.3], [-1.92, 8.03, 26.78], [-3.77, 3.0, 27.75], [-3.43, 11.22, 27.87], [-5.61, 7.01, 27.44], [-1.62, 10.97, 27.33], [-4.96, 5.21, 27.22], [-7.21, 6.27, 26.69], [-4.08, 9.96, 26.6], [-3.83, 12.71, 26.71], [-5.03, 7.3, 25.65]], "relaxed_positions_A": [[-5.76, 14.02, 7.32], [-2.88, 13.32, 7.89], [-5.78, 8.87, 8.13], [-5.76, 15.11, 8.61], [-4.29, 11.68, 9.42], [-1.46, 11.69, 9.42], [-2.87, 9.37, 9.65], [-7.2, 7.01, 9.58], [-10.05, 7.02, 9.56], [-5.75, 11.47, 10.3], [0.0, 9.95, 11.05], [-2.87, 13.22, 11.4], [-5.75, 12.66, 11.54], [-2.88, 8.11, 11.97], [-5.75, 15.39, 12.13], [-2.87, 10.85, 12.47], [-2.88, 9.32, 13.2], [-7.23, 5.93, 13.89], [-4.27, 13.76, 13.89], [-5.75, 11.45, 14.03], [-4.27, 9.13, 14.18], [-1.48, 9.13, 14.18], [-2.88, 13.58, 14.87], [-2.88, 12.03, 15.59], [-5.75, 7.49, 15.88], [-8.63, 6.95, 16.09], [-5.75, 10.21, 16.49], [-2.88, 9.67, 16.7], [-5.75, 12.97, 16.99], [-5.75, 11.43, 17.71], [-4.35, 8.04, 18.4], [-1.4, 8.04, 18.4], [-2.88, 13.56, 18.54], [-1.4, 11.24, 18.69], [-4.35, 11.24, 18.69], [-5.75, 7.85, 19.38], [-5.74, 6.33, 20.11], [-2.88, 9.59, 20.42], [-5.74, 9.08, 20.59], [-3.01, 12.35, 21.05], [-5.75, 11.8, 21.17], [-8.52, 7.24, 21.48], [-2.9, 13.56, 22.26], [-1.51, 10.14, 22.68], [-4.24, 9.87, 23.24], [-5.85, 7.75, 22.9], [-4.36, 13.49, 23.19], [-7.19, 5.46, 23.09], [-2.64, 9.92, 23.93], [-2.01, 8.55, 24.79], [-5.76, 4.08, 24.87], [-2.6, 11.3, 24.87], [-0.01, 6.18, 7.32], [2.87, 5.49, 7.89], [-0.03, 1.03, 8.13], [-0.01, 7.28, 8.61], [1.46, 3.85, 9.42], [-7.21, 11.69, 9.42], [-8.62, 9.37, 9.65], [4.3, 7.01, 9.58], [1.45, 7.02, 9.56], [0.0, 3.64, 10.3], [-5.75, 9.95, 11.05], [2.88, 5.39, 11.4], [0.0, 4.82, 11.54], [-8.63, 8.11, 11.97], [0.0, 7.56, 12.13], [-8.62, 10.85, 12.47], [-8.63, 9.32, 13.2], [4.27, 5.93, 13.89], [1.48, 5.93, 13.89], [0.0, 3.61, 14.03], [-10.03, 9.13, 14.18], [-7.23, 9.13, 14.18], [2.88, 5.74, 14.87], [2.88, 4.2, 15.59], [-5.75, 15.33, 15.88], [2.88, 6.95, 16.09], [0.0, 2.38, 16.49], [-8.63, 9.67, 16.7], [0.0, 5.14, 16.99], [0.0, 3.59, 17.71], [-10.1, 8.04, 18.4], [-7.15, 8.04, 18.4], [2.88, 5.72, 18.54], [-7.15, 11.24, 18.69], [1.4, 3.41, 18.69], [0.0, 0.02, 19.38], [-5.75, 14.14, 20.05], [-8.62, 9.6, 20.43], [0.01, 1.2, 20.65], [2.91, 4.44, 20.98], [-0.04, 3.97, 21.2], [2.94, 7.17, 21.48], [2.88, 5.63, 22.23], [-7.24, 10.2, 22.92], [1.5, 2.23, 23.51], [5.46, 7.84, 23.03], [1.4, 5.39, 23.03], [-7.19, 13.26, 23.15], [-8.4, 9.87, 24.14], [-8.09, 8.24, 24.55], [-5.54, 11.72, 24.74], [-8.01, 10.9, 25.46], [-5.76, 6.18, 7.32], [-2.88, 5.49, 7.89], [-0.03, 8.87, 8.13], [-5.76, 7.28, 8.61], [-4.29, 3.85, 9.42], [-1.46, 3.85, 9.42], [2.88, 9.37, 9.65], [-1.45, 7.01, 9.58], [-4.3, 7.02, 9.56], [0.0, 11.47, 10.3], [0.0, 2.11, 11.05], [-2.87, 5.39, 11.4], [-5.75, 4.82, 11.54], [2.87, 8.11, 11.97], [-5.75, 7.56, 12.13], [-2.87, 3.01, 12.47], [2.88, 9.32, 13.2], [-1.48, 5.93, 13.89], [-4.27, 5.93, 13.89], [0.0, 11.45, 14.03], [1.48, 9.13, 14.18], [-1.48, 1.3, 14.18], [-2.88, 5.74, 14.87], [-2.88, 4.2, 15.59], [0.0, 7.49, 15.88], [-2.88, 6.95, 16.09], [0.0, 10.21, 16.49], [2.88, 9.67, 16.7], [-5.75, 5.14, 16.99], [0.0, 11.43, 17.71], [1.4, 8.04, 18.4], [4.35, 8.04, 18.4], [-2.88, 5.72, 18.54], [-1.4, 3.41, 18.69], [-4.35, 3.41, 18.69], [0.0, 7.85, 19.38], [-0.0, 6.31, 20.08], [2.84, 9.61, 20.43], [0.05, 9.05, 20.6], [-2.86, 4.52, 21.03], [-5.75, 3.97, 21.2], [-2.87, 7.25, 21.57], [-2.88, 5.71, 22.29], [-1.56, 2.43, 23.08], [1.36, 10.27, 23.01], [0.05, 7.8, 23.02], [-4.33, 5.52, 23.17], [-1.43, 5.5, 23.19], [-3.02, 2.1, 23.99], [2.69, 8.29, 24.25], [-0.07, 3.98, 24.83], [-3.17, 3.06, 25.43], [-8.88, 9.19, 46.31], [-2.28, 5.54, 45.92], [-4.65, 4.2, 45.51], [-8.44, 6.95, 44.81], [-10.83, 8.35, 44.64], [-4.43, 6.62, 44.6], [3.89, 8.88, 43.95], [1.73, 5.06, 44.27], [-3.32, 5.05, 44.45], [-8.98, 8.76, 44.49], [-2.32, 3.44, 44.22], [-7.15, 9.23, 44.24], [2.01, 2.72, 44.04], [-2.18, 5.94, 43.22], [-4.42, 4.56, 42.94], [2.14, 6.89, 42.76], [-9.06, 8.36, 42.62], [-0.34, 2.07, 42.43], [0.34, 4.68, 42.19], [4.48, 7.27, 41.57], [2.55, 9.08, 41.33], [-1.99, 3.84, 41.22], [-10.17, 6.95, 41.07], [-4.42, 3.38, 40.86], [-0.17, 3.3, 40.99], [2.68, 7.21, 40.97], [1.64, 2.79, 40.77], [2.8, 5.34, 40.62], [0.87, 7.15, 40.39], [-0.73, 1.92, 39.79], [-0.05, 4.54, 39.54], [-2.94, 5.91, 39.43], [3.21, 7.54, 39.18], [-7.69, 9.74, 39.07], [-9.94, 8.21, 38.82], [-2.54, 3.55, 38.24], [-4.88, 4.8, 37.98], [1.56, 2.87, 37.88], [1.24, 5.27, 37.65], [-1.63, 1.35, 37.64], [-8.82, 9.19, 37.64], [-3.07, 5.27, 37.64], [-7.69, 7.67, 37.4], [-1.25, 5.74, 37.29], [-3.59, 6.99, 37.03], [-7.7, 10.16, 36.44], [-9.94, 8.63, 36.2], [-0.72, 2.98, 36.1], [-3.19, 4.63, 35.84], [2.54, 5.99, 35.74], [3.22, 8.61, 35.49], [1.62, 3.37, 34.88], [-0.34, 5.17, 34.63], [-7.76, 7.76, 34.53], [-4.51, 3.32, 34.29], [-10.26, 7.22, 34.3], [2.68, 7.22, 34.3], [-0.19, 3.3, 34.3], [-4.13, 6.68, 34.07], [-0.05, 1.44, 33.96], [-2.0, 3.23, 33.71], [2.14, 5.84, 33.11], [2.83, 8.45, 32.85], [-8.69, 9.83, 32.75], [0.34, 3.63, 32.49], [-1.94, 5.82, 32.39], [-4.19, 4.3, 32.14], [-8.12, 7.46, 31.56], [-10.48, 8.58, 31.46], [-4.21, 6.72, 31.12], [-1.36, 1.47, 31.34], [1.43, 5.28, 30.9], [-3.04, 5.24, 30.94], [-8.74, 9.15, 30.97], [-1.9, 3.72, 30.75], [-6.95, 9.67, 30.61], [2.19, 3.04, 30.35], [-1.96, 6.19, 29.75], [-4.06, 4.53, 29.49], [1.95, 6.76, 29.08], [-8.88, 8.53, 29.19], [-5.47, 15.32, 27.5], [0.07, 1.77, 29.38], [3.28, 6.65, 26.69], [1.23, 8.53, 27.08], [3.68, 8.82, 28.17], [-9.19, 7.38, 26.14], [-7.84, 11.02, 27.69], [-0.34, 1.43, 27.58], [1.49, 6.67, 27.24], [1.38, 2.02, 27.03], [1.59, 4.75, 27.3], [-0.33, 6.43, 27.72], [-0.71, 1.26, 25.71], [-0.91, 3.25, 27.41], [0.81, 6.49, 25.46], [-0.25, 9.19, 46.31], [-5.16, 13.38, 45.92], [-7.52, 12.03, 45.51], [0.19, 6.95, 44.81], [-2.21, 8.35, 44.64], [4.19, 6.62, 44.6], [-4.73, 8.88, 43.95], [-6.89, 5.06, 44.27], [-6.2, 12.88, 44.45], [-0.36, 8.76, 44.49], [-5.2, 11.28, 44.22], [1.48, 9.23, 44.24], [-0.86, 10.56, 44.04], [-5.05, 13.78, 43.22], [-7.3, 12.4, 42.94], [-6.48, 6.89, 42.76], [-0.44, 8.36, 42.62], [-3.21, 9.91, 42.43], [-2.54, 12.52, 42.19], [-4.14, 7.27, 41.57], [-6.08, 9.08, 41.33], [-4.86, 11.68, 41.22], [-1.55, 6.95, 41.07], [-7.29, 11.21, 40.86], [-3.05, 11.13, 40.99], [-5.95, 7.21, 40.97], [-1.24, 10.62, 40.77], [-5.82, 5.34, 40.62], [-7.75, 7.15, 40.39], [-3.61, 9.75, 39.79], [-2.92, 12.37, 39.54], [-5.82, 13.74, 39.43], [-5.41, 7.54, 39.18], [0.94, 9.74, 39.07], [-1.32, 8.21, 38.82], [-5.41, 11.38, 38.24], [-7.76, 12.63, 37.98], [-1.32, 10.71, 37.88], [-7.38, 5.27, 37.65], [-4.51, 9.18, 37.64], [-0.19, 9.19, 37.64], [-5.94, 13.1, 37.64], [0.93, 7.67, 37.4], [-4.13, 13.57, 37.29], [5.03, 6.99, 37.03], [0.93, 10.16, 36.44], [-1.31, 8.63, 36.2], [-3.6, 10.82, 36.1], [-6.07, 12.46, 35.84], [-6.09, 5.99, 35.74], [-5.41, 8.61, 35.49], [-1.26, 11.21, 34.88], [-3.21, 13.0, 34.63], [0.86, 7.76, 34.53], [-7.38, 11.15, 34.29], [-1.63, 7.22, 34.3], [-5.95, 7.22, 34.3], [-3.07, 11.14, 34.3], [4.49, 6.68, 34.07], [-2.92, 9.27, 33.96], [-4.88, 11.06, 33.71], [-6.48, 5.84, 33.11], [-5.8, 8.45, 32.85], [-0.06, 9.83, 32.75], [-2.54, 11.46, 32.49], [-4.82, 13.66, 32.39], [-7.07, 12.13, 32.14], [0.33, 7.46, 31.47], [-2.0, 8.72, 31.38], [4.39, 6.82, 31.27], [-4.37, 9.28, 31.17], [-7.21, 5.31, 30.94], [-5.99, 13.15, 30.96], [-0.21, 9.21, 30.94], [-4.88, 11.62, 30.76], [1.59, 9.62, 30.53], [-0.72, 10.96, 30.41], [-4.97, 14.14, 29.76], [-7.22, 12.62, 29.59], [-6.17, 6.53, 29.07], [-0.53, 8.67, 29.15], [-3.21, 10.09, 29.19], [-2.84, 12.75, 29.05], [-3.96, 7.73, 28.17], [-6.5, 8.71, 27.54], [-5.28, 11.59, 28.2], [-1.77, 8.27, 26.91], [-3.55, 3.11, 27.6], [-3.42, 11.41, 27.85], [-5.54, 7.09, 27.37], [-1.6, 11.14, 27.37], [-4.64, 5.43, 27.03], [-7.02, 6.18, 26.56], [-4.04, 10.07, 26.65], [-3.8, 12.85, 26.62], [-5.01, 7.61, 25.63]], "largest_force_eV_per_A": 0.066}, "notes_on_the_results": {"warnings": ["AgSbF₆'s bare levels, and so the dipole, are those of its partly filled plane, and may be far from a real surface's. So may the line-up, where the crystals hardly bond.", "The joined cell has rearranged, moving an atom of F in AgSbF₆ by 3.0 Å, and another search could end elsewhere.", "AgSbF₆ relaxed to a volume 6% under that of the measured structure from which it started."]}, "run_times": ["structure search with the learned potential PET-MAD and D3 (348 atoms): 2,269 s on 16 vCPUs (AMD EPYC).", "r²SCAN+rVV10 potentials and edges of a bulk crystal in our DFT code, 2 runs (13 to 32 atoms): 6 to 9 s each on 16 vCPUs (AMD EPYC).", "HSE06 band edges of a bulk crystal in our DFT code (13 atoms): 21 s on 16 vCPUs (AMD EPYC).", "HSE06 band edges of a bulk crystal in our DFT code (32 atoms): 10 s on 60 vCPUs (AMD EPYC).", "r²SCAN+rVV10 relaxation of a slab in our DFT code, 4 runs (156 to 348 atoms): 137 to 3,709 s each on 16 vCPUs (AMD EPYC).", "r²SCAN+rVV10 single point of a slab in our DFT code, 3 runs (156 to 348 atoms): 81 to 682 s each on 16 vCPUs (AMD EPYC)."]}